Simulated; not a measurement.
{"formula": "VGa", "space_group": "P4/mmm", "property": "electric field gradients and quadrupole couplings", "method": {"name": "r²SCAN", "program": "dft", "known_error": "In our tests on 74 crystals, none a known magnet or with a U, 83 quadrupole couplings lay typically 10% from the measured ones, but small ones can be far off, and in four salts with nearly degenerate d orbitals Fe's Mössbauer splittings were mostly 1.6 to 3 times too large."}, "notes": ["The gradients are for atoms at rest. Vzz is the tensor's principal value of largest size. A coupling is the size of eQVzz/h, for the isotope's tabulated quadrupole moment Q (Stone, IAEA, INDC(NDS)-0833, 2021).", "The gradients are those of the magnetic state, whose order, uneven filling of the orbitals or slight distortion can give a site a gradient or an asymmetry that the structure's symmetry forbids. Where it makes a site's atoms differ, the largest is given. An NQR line leaves out the hyperfine field of that order, which would split it.", "The remaining notes are on the crystal's structure and ground state.", "r²SCAN can give a metal moments that are too large, or that the real one lacks, and can choose the wrong order.", "r²SCAN's large moments on V made several metals' volumes over 5% too large in our tests."], "caution": "Some of these results are doubtful; see the notes after them.", "structure": {"cell": {"a": 2.726, "c": 3.866}, "sites": [["V", "1a", 0, 0, 0], ["Ga", "1d", 0.5, 0.5, 0.5]], "relaxed_in": "r²SCAN", "starting_structure": "a calculated one from the Alexandria database"}, "values": {"sites": {"V": {"Vzz_1e21_V_per_m2": 1.91, "asymmetry": 0.0, "isotope": "51V", "quadrupole_coupling_size_MHz": 2.4, "highest_NQR_line_MHz": 0.514}, "Ga": {"Vzz_1e21_V_per_m2": -6.87, "asymmetry": 0.0, "Vzz_axis": "along c", "isotope": "69Ga", "quadrupole_coupling_size_MHz": 28.4, "highest_NQR_line_MHz": 14.2}}}, "ground_state": {"method": "r²SCAN", "program": "dft", "energy_above_hull_meV_per_atom": 0, "magnetic_order": "antiferromagnetic"}, "notes_on_the_results": {"notes": ["By Löwdin's projections, Ga's p orbital along the axis of Vzz holds 0.99 electrons, and the two across it 0.78 each on average. These counts move charge from anions to cations, so they compare only between sites with like neighbours, and to about 0.03 electron. In our tests such counts followed large changes of a gradient, but not always those of about 10%.", "At V, a coarser mesh of k-points may change the gradient by up to a quarter, or by 0.04 × 10²¹ V/m² where it is small.", "The remaining notes are on the crystal's structure and ground state.", "Learned potentials relaxed some other structures of this formula and put them higher, and DFT didn't calculate them, so one may still be lower."]}, "run_times": {"this_property": ["r²SCAN single point with electric field gradients, 2 runs (4 atoms, spin-polarised): 22 s (6,615 k-points) and 52 s (18,000 k-points) on 16 vCPUs (AMD EPYC).", "r²SCAN single point (4 atoms, 3,456 k-points, spin-polarised): 37 s on 4 vCPUs (AMD EPYC).", "Together these used 22 vCPU-minutes."]}}